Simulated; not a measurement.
{"formula": "Ti4FeSb2", "space_group": "I4/mcm", "property": "magnetic ground state among collinear orders", "method": {"name": "r²SCAN", "program": "dft", "known_error": "On metals of V to Ni other than oxides and halides in our tests, it told rightly whether a magnet has a net moment or is an antiferromagnet in 82 of 96, made strong magnets' net moments 14% too large on average, and gave moments to 13 of 22 that have no magnetic order. Its competing phases and elements may have used any of our builds. Put on one zero, their energies agreed within 0.13 meV per atom in nine of ten, but about one magnetic run in fifty ended in another state."}, "notes": ["The moments are spins alone, and a site's is that within a sphere whose radius is about 0.4 of its atom's shortest bond.", "The values with spin–orbit coupling rest on a further run, with no atom moved and the spins started along c. All the others leave it out.", "r²SCAN puts the magnetic metals Cr, Fe and Co too low in energy beside many of their compounds, so one that has been made can seem unstable, most of all where that element is among its competing phases.", "Plain r²SCAN's moments in the antiferromagnetic metals that we tested were about right where the measured ones are large, but 1 to 2 μB too high where those are about 2 μB or less. Plain r²SCAN also gives moments, small or large, to many metals that have no magnetic order."], "caution": "Some of these results are doubtful; see the notes after them.", "values": {"magnetic_order": "antiferromagnetic", "kind_of_order_is_decided_in_this_method": true, "net_moment_μB_per_formula_unit": 0.0, "site_moments_μB": {"Ti": [0.42, -0.42], "Fe": [1.75, -1.75]}, "with_spin_orbit": {"sizes_of_spin_moments_μB": {"Ti": 0.42, "Fe": 1.75}}, "without_it_on_the_same_k_points": {"sizes_of_spin_moments_μB": {"Ti": 0.42, "Fe": 1.76}}, "list_of_orders": [{"order": "the ground state's order (spins opposed in none of the Fe–Fe pairs at 2.42 Å and all at 7.32 Å)", "energy_meV_per_magnetic_atom": -22}, {"order": "spins opposed in none of the Fe–Fe pairs at 2.42 Å and half at 7.32 Å", "energy_meV_per_magnetic_atom": -11.1}, {"order": "parallel spins", "energy_meV_per_magnetic_atom": 0}, {"order": "spins opposed in half of the Fe–Fe pairs at 2.42 Å and half at 7.32 Å", "energy_meV_per_magnetic_atom": 133}, {"order": "spins opposed in all of the Fe–Fe pairs at 2.42 Å and none at 7.32 Å (1.0 μB on Fe)", "energy_meV_per_magnetic_atom": 187}]}, "structure": {"cell": {"a": 10.388, "c": 4.829}, "sites": [["Ti", "16k", 0.0827, 0.2011, 0], ["Fe", "4a", 0, 0, 0.25], ["Sb", "8h", 0.1442, 0.6442, 0]], "relaxed_in": "r²SCAN", "starting_structure": "a calculated one, made by putting other elements into a structure from the Materials Project or the Crystallography Open Database and relaxing it with the learned potential PET-OMat"}, "ground_state": {"method": "r²SCAN", "program": "dft", "energy_above_hull_meV_per_atom": 33}, "notes_on_the_results": {"notes": ["By their coarse meshes of k-points, the list's energies can be several meV off.", "Spins are parallel out to 7.24 Å, and opposed in all of the Fe–Fe pairs at 7.35 Å and in all at 7.73 Å. The spins form alternating (100) layers, 5.2 Å apart.", "This is the lowest state found from 13 collinear starts. The list's distances and energies, per Fe, are from rougher runs with fewer k-points, on the structure relaxed from parallel spins. With the two compared states relaxed and with the full k-points, this state lies 31 meV per Fe below parallel spins. The list leaves out further states, from +189 up."]}}